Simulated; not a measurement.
{"property": "core-level binding energies and their shifts (XPS)", "surface": "bare GaAs(110)", "species": "H2O2 (hydrogen peroxide), after a reaction on the surface. It is split into H2O (bonded to the surface's Ga) and O (bonded to the surface's As and Ga). Within the adsorbate 1 O–O and 1 O–H bonds opened and 1 O–H bond formed. Within the slab 1 As–Ga bond opened.", "structure_from": "r²SCAN+rVV10 in our DFT code relaxed it, after a search with a learned potential. That search was for the whole adsorbate and met this product on the way, so other products may lie lower, and the barrier to it wasn't calculated. In that functional it lies at -3.70 eV from the clean slab and the free adsorbate.", "series": ["Core levels of the products of the adsorption of oxidants on bare GaAs(110), changing the oxidant", "Core levels of the products of the adsorption of H2O2 on the bare (110) faces of zinc-blende semiconductors, changing the compound"], "slab": "The slab was cut from the bulk crystal, with 5 atomic layers and a bare, relaxed back. The lowest 2 are held. Here its cell has 30 Ga, 30 As, 2 O and 2 H in all, on 1.35 nm², which makes 0.74 of the added species per nm².", "definition": "A binding energy is the energy that takes one electron out of that atom's core shell, with the other electrons relaxed and the nuclei held, as in the main line of an X-ray photoelectron spectrum (XPS). It counts from the clean face's vacuum level, with the substrate's own lines held where they are on the clean face, as spectra are aligned in practice. A measured spectrum counts from the sample's Fermi level, and so lies several eV lower, so it's the distances between the lines here, the substrate's included, that compare with one. A shift is this line less the other, so that a positive one is a higher binding energy. Its initial-state part is the change in the depth of the shell's Kohn–Sham level without a hole, and its final-state part is the rest, which is negative where the hole is better screened. Satellites, multiplets and vibrations are left out.", "method": "Plane-wave PAW DFT in VASP 6.6.1, in r²SCAN, HSE06 and PBEsol, all on that one structure, with a cutoff of 450 eV, real-space projectors, Gaussian smearing of 0.05 eV, a shifted 2×2 mesh, and the Coulomb kernel cut off across the vacuum. The PAW files are Ga_d, As_GW, O and H. Each energy is the difference of two self-consistent total energies, with and without the hole (ΔSCF). The hole is spherical and has no spin, and the rest of the core is frozen. The runs have no spin. The electron leaves the slab. Our own classical correction turns the thin slab, with a hole in every cell, into a thick solid with one hole. It treats the hole as a charge in a layered dielectric (after Komsa and Pasquarello, Phys. Rev. Lett. 110, 095505, 2013), whose permittivity is the slab's own answer to a field in r²SCAN. With a hole the bands' fillings are held, with few or no empty bands, so VASP's warnings of too few bands and of their order are expected. The energy is minimised until a step gains under 3 meV, or for at most 16 steps (twice, if those still gain over 30), in PBEsol from the ground state's orbitals, and then in each other functional from the last one's. That aims at the state which grows out of the ground state, though where the hole pulls an empty level down, electrons can drift into it. HSE06 took one point of that mesh, plus r²SCAN's change from there to the whole mesh. Charges are Bader's, from critic2, and count the hole's own. They're only a rough guide to a shift, since a hole makes its atom's basin swell, and the border between two atoms of one element moves easily. So a species' gain of Bader electrons overstates what the hole draws from the slab, most of all where its atom is bonded to the surface. A bond here is a distance within about 0.4 Å of the sum of two covalent radii.", "scale": "The calculation gives only differences, so each functional is made to match one measured line of each element, which no shift depends on: O 1s at 539.9 eV in H2O gas (as given by Ozaki et al., 2016); Ga 2p3/2 at 1116.4 eV from the Fermi level in gallium (as given by the X-Ray Data Booklet), with HSE06 made to match r²SCAN on GaMe3 gas instead; As 3d5/2 at 41.7 eV from the Fermi level in arsenic (as given by the X-Ray Data Booklet), with HSE06 made to match r²SCAN on AsH3 gas instead. ", "known_errors": "Our lab check was on bare and ended faces of Si, Ge, diamond and SiC, small organic molecules on Si and Ge, and bare III–V faces. r²SCAN missed 31 measured shifts between two lines of one element in one sample by 0.12 eV on average, or 25% of their mean size (HSE06 by 0.12 eV and PBEsol by 0.14 eV), and by 0.6 at most, and had the right sign in 24 of the 25 of 0.2 eV or more. It missed 6 distances between lines of unlike elements by 0.17 eV on average, or 0.06% (HSE06 by 0.16 eV and PBEsol by 0.24 eV), and by 0.3 at most. In a change of those from one species or surface to another it missed by 0.23 eV, or 25% of the changes' mean size. That met our own marks. It had no case like this one, with such a species on this sort of substrate, so these values' errors may be larger. The scale of Ga and As is set in a metallic crystal, and carries over to other materials less well. On such scales r²SCAN's binding energies of gases were off from measurements by -0.1 to +0.1 eV for Sn, -1.2 to -0.3 eV for Ti, -1.1 to -0.3 eV for Cr, +0.3 to +0.4 eV for Fe and +0.2 to +0.9 eV for Co (at most 0.3%), and no other element was tested. A distance between such a line and another element's has that error too, and shifts between like compounds should be surer. On the molecules by which we chose the PAW files, r²SCAN's shifts differed on average from those of all-electron PySCF, whose whole core relaxes, by 0.03 eV for O (2%; 8 molecules; 0.05 eV in the final-state part alone), 0.04 eV for Ga (2%; 4 molecules; 0.29 eV in the final-state part alone) and 0.07 eV for As (3%; 3 molecules; 0.03 eV in the final-state part alone). In tests on a few insulators and semiconductors, a line moved by 0.03 eV on average and 0.16 at most with the holes twice as far apart, at the same coverage (21 holes, in PBEsol); by 0.03 eV on average and 0.10 at most with a thicker slab (9 holes, in PBEsol); by 0.01 eV on average and 0.08 at most with a finer k-mesh (15 holes, in PBEsol); by 0.03 eV on average and 0.13 at most with a cutoff of 600 eV and exact projectors (9 holes, in r²SCAN). Between our thin slabs of one compound, the distance of the substrate's own lines from each other varies by up to about 0.4 eV (0.7 in SrTiO₃). No shift of a surface species from a free molecule was checked against measurements, and such a one also has the error of the face's vacuum level. The lines are for this coverage, and include the field of the species in the other cells. In three PBEsol tests outside metals, a quarter of the coverage moved a line by 0.14 to 0.37 eV, or 14 to 27% of the species' change to the vacuum level. A line also depends on its structure: bonds 0.02 Å shorter moved one molecule's Hf 4f by 0.22 eV.", "substrate": {"about": "Its own lines are of a hole on one atom near the clean slab's middle, which is only 4 Å under its outermost atoms, moved by their initial-state shifts to the mean of that element's atoms there.", "binding_energy_eV": {"Ga 2p3/2": {"r²SCAN": 1121.82, "HSE06": 1121.84, "PBEsol": 1121.66}, "As 3d5/2": {"r²SCAN": 45.7, "HSE06": 45.74, "PBEsol": 45.76}}, "electronic_permittivity_in_the_slab's_middle_in_r²SCAN": 12.1, "change_of_the_vacuum_level_from_the_clean_face's_in_r²SCAN_eV": -0.31}, "lines": [{"line": "O 1s", "atom": "O1", "which_is": "O, bonded to Ga and As of the surface", "atoms_like_it_with_itself": 1, "bond_lengths_ang": {"surface Ga": [1.82], "surface As": [1.87]}, "hydrogen_bonds": ["accepted from O, 1.66 Å from the H"], "height_over_the_clean_face's_outermost_heavy_atom_ang": 0.5, "binding_energy_eV": {"r²SCAN": 535.18, "HSE06": 535.08, "PBEsol": 535.29}, "shifts": [{"from": "free H2O2's O bonded to H and O", "eV": {"r²SCAN": -5.69, "HSE06": -5.81, "PBEsol": -5.68}, "initial-state_part_in_r²SCAN_eV": -1.31, "final-state_part_in_r²SCAN_eV": -4.38}], "in_r²SCAN": {"bader_charge_without_and_with_the_hole_e": [-1.2, -0.76], "species'_gain_of_bader_electrons_with_the_hole": 0.53, "correction_for_the_hole's_images_already_included_eV": 2.07}}, {"line": "O 1s", "atom": "O2", "which_is": "O in H2O, bonded to 2 H, and to Ga of the surface", "atoms_like_it_with_itself": 1, "bond_lengths_ang": {"H": [0.96, 1.01], "surface Ga": [2.1]}, "hydrogen_bonds": ["donated to O, 1.66 Å from the H"], "height_over_the_clean_face's_outermost_heavy_atom_ang": 1.0, "binding_energy_eV": {"r²SCAN": 538.51, "HSE06": 538.47, "PBEsol": 538.41}, "shifts": [{"from": "free H2O2's O bonded to H and O", "eV": {"r²SCAN": -2.37, "HSE06": -2.43, "PBEsol": -2.56}, "initial-state_part_in_r²SCAN_eV": 0.2, "final-state_part_in_r²SCAN_eV": -2.57}], "in_r²SCAN": {"bader_charge_without_and_with_the_hole_e": [-1.32, -0.88], "species'_gain_of_bader_electrons_with_the_hole": 0.28, "correction_for_the_hole's_images_already_included_eV": 2.22}}, {"line": "Ga 2p3/2", "atom": "Ga3", "which_is": "surface Ga bonded to 2 As, and to O of the species", "atoms_like_it_with_itself": 1, "bond_lengths_ang": {"As": [2.37, 2.39], "species O": [1.82]}, "height_over_the_clean_face's_outermost_heavy_atom_ang": -0.5, "binding_energy_eV": {"r²SCAN": 1122.31, "HSE06": 1122.36, "PBEsol": 1122.1}, "shifts": [{"from": "the substrate's own line", "eV": {"r²SCAN": 0.49, "HSE06": 0.52, "PBEsol": 0.44}, "initial-state_part_in_r²SCAN_eV": 0.05, "final-state_part_in_r²SCAN_eV": 0.44}], "in_r²SCAN": {"bader_charge_without_and_with_the_hole_e": [0.99, 0.99], "correction_for_the_hole's_images_already_included_eV": 2.02}}, {"line": "As 3d5/2", "atom": "As4", "which_is": "surface As bonded to 2 Ga, and to O of the species", "atoms_like_it_with_itself": 1, "bond_lengths_ang": {"Ga": [2.45, 2.46], "species O": [1.87]}, "height_over_the_clean_face's_outermost_heavy_atom_ang": 0.1, "binding_energy_eV": {"r²SCAN": 46.22, "HSE06": 46.26, "PBEsol": 46.24}, "shifts": [{"from": "the substrate's own line", "eV": {"r²SCAN": 0.52, "HSE06": 0.52, "PBEsol": 0.48}, "initial-state_part_in_r²SCAN_eV": 0.22, "final-state_part_in_r²SCAN_eV": 0.3}], "in_r²SCAN": {"bader_charge_without_and_with_the_hole_e": [0.1, 0.05], "correction_for_the_hole's_images_already_included_eV": 2.02}}, {"line": "Ga 2p3/2", "atom": "Ga5", "which_is": "surface Ga bonded to 3 As, and to O of the species", "atoms_like_it_with_itself": 1, "bond_lengths_ang": {"As": [2.4, 2.45, 2.45], "species O": [2.1]}, "height_over_the_clean_face's_outermost_heavy_atom_ang": -0.5, "binding_energy_eV": {"r²SCAN": 1121.92, "HSE06": 1121.94, "PBEsol": 1121.74}, "shifts": [{"from": "the substrate's own line", "eV": {"r²SCAN": 0.1, "HSE06": 0.1, "PBEsol": 0.09}, "initial-state_part_in_r²SCAN_eV": -0.24, "final-state_part_in_r²SCAN_eV": 0.34}], "in_r²SCAN": {"bader_charge_without_and_with_the_hole_e": [0.82, 0.78], "correction_for_the_hole's_images_already_included_eV": 2.05}}], "agreement_of_the_functionals": {"shifts_whose_sign_they_agree_on": 4, "shifts_whose_sign_they_disagree_on": 0, "other_shifts_within_0.1_eV_of_zero_in_one_or_more": 1, "their_mean_span": "0.09 eV, or 5% of the shifts' mean size"}, "clean_face's_top_atoms'_binding_energies_in_r²SCAN_eV": ["As bonded to 3 Ga, 0.0 Å deep: 45.49", "Ga bonded to 3 As, 0.7 Å deep: 1122.11"], "structure": {"about": "In Å, with z along the outward normal. The atoms with lines are numbered, and the rest of the species and the slab's nearest atoms follow.", "cell_ang": [[11.98, 0.0, 0.0], [0.0, 11.295, 0.0], [0.0, 0.0, 21.0]], "atoms": ["O1 0.00 0.00 0.00", "O2 2.24 -1.18 0.58", "Ga3 -1.52 -0.14 -1.00", "As4 0.99 1.54 -0.37", "Ga5 2.88 0.10 -0.95", "H 2.53 -0.94 1.47", "H 1.26 -0.94 0.52", "As -3.26 1.37 -0.45", "As -1.29 -1.74 -2.76", "As 4.86 1.35 -0.42", "As 2.71 -1.63 -2.67", "Ga 0.67 2.45 -2.64", "Ga 4.72 2.51 -2.59", "As 0.70 -4.35 -0.46"]}, "run_times": ["the ground state of a slab in VASP, in PBEsol and then r²SCAN, with its answer to a field (64 atoms): 861 s on 16 vCPUs (Intel Xeon).", "the ground state of a slab in VASP, in PBEsol and then r²SCAN and then HSE06 (64 atoms): 1,178 s on 16 vCPUs (Intel Xeon).", "a core hole of a slab in VASP, in PBEsol and then r²SCAN, 5 runs (64 atoms): 310 to 476 s each on 16 vCPUs (AMD EPYC, Intel Xeon).", "a core hole of a slab in VASP, in PBEsol and then r²SCAN and then HSE06, 5 runs (64 atoms): 540 to 960 s each on 16 vCPUs (AMD EPYC, Intel Xeon)."]}